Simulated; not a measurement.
{"formula": "CoBr2", "space_group": "P-3m1", "property": "relaxed structure and ground state", "method": {"name": "r²SCAN0", "program": "dft", "in_general": "The crystal is relaxed with density functional theory in a plane-wave PAW code, using r²SCAN0, a hybrid of r²SCAN with a quarter of exact exchange, with spin. DFT starts from a learned potential's guess (PET-MAD or PET-OMat) where that lies near the starting structure, and from the starting structure too where the guess goes far. A few collinear magnetic orders are tried wherever a moment survives, and the relaxation keeps the starting symmetry unless such an order lowers it. All this is at 0 K, for perfectly ordered crystals, without zero-point energy, spin–orbit coupling, a Hubbard U or long-range dispersion forces. Here r²SCAN relaxes each crystal first and searches its magnetic orders. r²SCAN0 then relaxes it again on a coarser k-mesh, and its energy is corrected to the usual mesh by the change that r²SCAN shows between the two. In HSE06, where we tested it, that leaves an error of about 2 meV per atom in an insulator, and up to 20 in a metal. Where both functionals give a crystal no moments and a gap of over 0.15 eV, and r²SCAN shows that the coarser mesh displaces its structure, that is corrected in the same way.", "caveats": ["The hcp Co that was compared keeps the crystal's symmetry. In our tests in HSE06, a state of its d orbitals with lower symmetry lay up to 0.11 eV per atom below that, though still above fcc Co."]}, "notes": ["The hcp Co that was compared keeps the crystal's symmetry. In our tests in HSE06, a state of its d orbitals with lower symmetry lay up to 0.11 eV per atom below that, though still above fcc Co."], "values": {"volume_Å3_per_atom": 26.2, "density_g_per_cm3": 4.62, "formation_energy_eV_per_atom": -1.192, "band_gap_eV": 5.02, "least_direct_gap_eV": 5.02, "magnetic_order": "antiferromagnetic", "net_spin_moment_μB_per_formula_unit": 0.0, "largest_atomic_spin_moment_μB": 2.73}, "structure": {"cell": {"a": 3.763, "c": 6.408}, "sites": [["Co", "1a", 0, 0, 0], ["Br", "2d", "1/3", "2/3", 0.2234]], "relaxed_in": "r²SCAN0", "starting_structure": "a calculated one from the Materials Project", "before_relaxation": {"space_group": "P-3m1", "cell": {"a": 3.743, "c": 6.413}, "sites": [["Co", "1a", 0, 0, 0], ["Br", "2d", "1/3", "2/3", 0.222]]}}, "measured": ["Measured at an unlisted temperature: a = 3.728 Å and c = 6.169 Å (Wilkinson et al., Physical Review, 1959; COD 9016149). The relaxed volume is 5.8% larger. Only the cell is compared, since that entry's coordinates are uncertain."], "notes_on_the_results": {"notes": ["Relaxed CoBr₂: space group P-3m1, 3 atoms in the primitive cell, 26.20 Å³ per atom, 4.62 g/cm³", "Neighbours: Co has 6 Br at 2.60 Å [CoBr₆ octahedron]. Br has 3 Co at 2.60 Å. The shortest Co–Co distance is 3.76 Å.", "The strongest bonds, judged by their lengths, form layers, and the shortest contact between those is Br–Br at 4.16 Å.", "Formation energy: −1.192 eV per atom, from hcp Co (space group P6_3/mmc, antiferromagnetic in the lowest state that our search found in r²SCAN0, unlike the real metal) and solid Br₂ (space group Cmce).", "Magnetism: undecided, since r²SCAN0 can't rank its best parallel and opposed orders. The results here are for the one that is antiferromagnetic, with no net moment. Spins are parallel out to 3.76 Å, and opposed in all of the Co–Co pairs at 6.41 Å and in none at 6.52 Å. The spins form alternating (001) layers, 6.4 Å apart. The moments within atomic spheres, whose radii are about 0.4 of each atom's shortest bond and so grow with it, are Co ±2.73, Br ±0.09 μB. r²SCAN searched the magnetic orders from seven collinear starts, and its best with opposed spins was then relaxed in r²SCAN0, as were parallel spins. In r²SCAN0 it lies 0.6 meV per Co below them, which is too little to rank them. The order that can't be ranked against this one has a net moment. In r²SCAN itself, the best order with opposed spins lies 2.2 meV per Co below parallel spins.", "r²SCAN had relaxed the crystal to 25.70 Å³ per atom.", "Band gap (r²SCAN0): 5.02 eV, direct. That is in the zone of the magnetic cell, which is twice as large as the crystal's primitive cell and folds its bands. On this structure r²SCAN's gap is 1.55 eV, and its least direct gap is 1.61 eV."]}, "run_times": {"this_calculation": ["r²SCAN single point, 17 runs: from 1 s (3 atoms, 81 k-points, light settings) to 33 s (3 atoms, 576 k-points, spin-polarised) on 4 vCPUs (Intel Xeon), summing to 3.1 min.", "r²SCAN relaxation, 2 runs (3 atoms, spin-polarised): 26 s (576 k-points, 3 steps) and 43 s (144 k-points, 11 steps) on 4 vCPUs (Intel Xeon).", "r²SCAN relaxation (6 atoms, 288 k-points, spin-polarised, 6 steps): 68 s on 16 vCPUs (Intel Xeon).", "r²SCAN0 single point, 5 runs (spin-polarised): from 15 s (3 atoms, 72 k-points) to 2.4 min (6 atoms, 72 k-points) on 16 vCPUs (Intel Xeon), summing to 4.7 min.", "PBEsol+U single point, 4 runs (36 k-points, spin-polarised): from 2 s to 5 s (both of those: 3 atoms) on 4 vCPUs (Intel Xeon), summing to 13 s.", "PBEsol+U search for the lowest filling of the orbitals, 2 runs (36 k-points, spin-polarised, light settings): 4 s (3 atoms) and 18 s (6 atoms) on 4 vCPUs (Intel Xeon).", "r²SCAN0 relaxation, 2 runs (spin-polarised, 7 steps): 2.5 min (6 atoms, 36 k-points) and 2.6 min (3 atoms, 72 k-points) on 16 vCPUs (Intel Xeon).", "r²SCAN single point with band energies, 2 runs (6 atoms, 300 k-points, spin-polarised): 31 s (bands at 21 k-points) and 41 s (bands at 61 k-points) on 4 vCPUs (Intel Xeon).", "Together these used 3.3 vCPU-hours."]}}